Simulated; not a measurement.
{"formula": "He", "space_group": "Fm-3m", "property": "relaxed structure and formation energy", "method": {"name": "r²SCAN+rVV10", "program": "our DFT code", "known_error": "On crystals of molecules or chains in our tests, it missed measured formation enthalpies by 0.07 eV per atom and volumes by 3% on average. Its competing phases and elements may have used any of our builds. Put on one zero, their energies agreed within 0.13 meV per atom in nine of ten, but about one magnetic run in fifty ended in another state."}, "notes": ["The hull is built from a list of measured and predicted phases of these elements, in the same method. Most of those were relaxed by a learned potential and then loosely by DFT, which in a few left the potential's cell as it was.", "In a crystal of molecules, the gap in r²SCAN+rVV10 was typically 35 to 45% narrower than by G₀W₀ in our tests."], "values": {"formation_energy_eV_per_atom": 0.0, "energy_above_hull_meV_per_atom": 0, "cohesive_energy_eV_per_atom": 0.0, "band_gap_eV": 18.21, "gap_is_direct": false, "least_direct_gap_eV": 18.23, "density_g_per_cm3": 0.1, "volume_Å3_per_atom": 66.39, "magnetic_order": "none", "dimensions_of_bonding": 0, "is_polar": false, "nearest_neighbours_Å": {"He–He": 4.55}, "neighbours": {"He": "12 He at 4.55 Å"}}, "structure": {"cell": {"a": 6.428}, "sites": [["He", "4a", 0, 0, 0]], "relaxed_in": "r²SCAN+rVV10", "before_relaxation": {"source": "a calculated one from the Materials Project", "space_group": "Fm-3m", "cell": {"a": 3.984}, "sites": [["He", "4a", 0, 0, 0]]}}, "notes_on_the_results": {"notes": ["DFT reaches this structure both by itself and after a learned potential has taken the relaxation's first steps. No distortion of lower symmetry was looked for, except any that an order of spins or orbitals brings, so the crystal may be unstable against one.", "Judged by their distances, the atoms aren't bonded to each other.", "The formation energy is relative to He atoms.", "Another structure of this formula, in space group P6_3/mmc, lies 1 meV per atom above the crystal, which counts as a tie, and its volume is about 46% smaller.", "Solid He's energy hardly depends on its volume, so the relaxed volume and density say little. In our tests in r²SCAN, with and without dispersion, hcp He ended at 50 to 62 Å³ per atom in our DFT code, and at 39 to 42 in VASP.", "No moments survive from a start with parallel spins.", "The band gap is indirect, from W to Γ. The least direct gap lies at Γ."]}, "run_times": {"relaxation_and_ground_state": ["The learned potential PET-MAD, first guess at the structure, which DFT may not use (1 atom): 13 s on 4 vCPUs (AMD EPYC).", "Our DFT code, r²SCAN+rVV10 single point, 2 runs (1 atom, spin-polarised): 5 s (432 k-points) and 5 s (8×8×8 k-mesh) on 4 vCPUs (AMD EPYC).", "Our DFT code, r²SCAN+rVV10 relaxation, unconverged (1 atom, 432 k-points, 30 steps): 17 s on 4 vCPUs (AMD EPYC).", "Our DFT code, r²SCAN+rVV10 relaxation, 8 runs (1 atom): from 4 s (6×6×6 k-mesh, 2 steps) to 18 s (6×6×6 k-mesh, 25 steps) on 4 vCPUs (AMD EPYC), summing to 67 s.", "Our DFT code, r²SCAN+rVV10 single point with band energies, 2 runs (1 atom, 5×5×5 k-mesh): 4 s (bands at 48 k-points) and 4 s (bands at 9 k-points) on 4 vCPUs (AMD EPYC).", "Together these used 7.7 vCPU-minutes."]}}